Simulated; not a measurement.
{"formula": "TmCd", "space_group": "Pm-3m", "property": "relaxed structure and ground state", "method": {"name": "r²SCAN+D3", "program": "our DFT code", "in_general": "The crystal is relaxed with density functional theory in our DFT code, a plane-wave PAW code, using r²SCAN+D3, with spin. That is r²SCAN, a meta-GGA functional, with the D3(BJ) correction for dispersion forces. DFT starts from a learned potential's guess (PET-MAD or PET-OMat) where that lies near the starting structure, and from the starting structure too where the guess goes far. A few collinear magnetic orders are tried wherever a moment survives, and the relaxation keeps the starting symmetry unless such an order lowers it. All this is at 0 K, for perfectly ordered crystals, without zero-point energy, spin–orbit coupling or a Hubbard U. D3 adds an attraction between pairs of atoms, whose strength goes by their elements and their numbers of neighbours. It is used with Becke–Johnson damping and without its three-body term. D4 has one, but its pair terms differ too, since they depend on charges and have other fitted numbers. In the binding between layers, chains or molecules, that difference outweighed the triples in about half of 38 crystals that we compared. For some elements the pairs' strength can change abruptly with the number of neighbours, which put steps of up to 75 meV per atom in the energies of their measured crystals as we scaled the cells. Such steps turned up with Cr, Mn, Fe, Co, Ni, Ge, Mo, Tc, Ru, Pd, In, Sn, W, Re, Tl and Pb, though seldom with some of them.", "caveats": ["Holding 4f in the core leaves false steps in formation energy. Beyond La's own error against measurement, our sesquioxides in plain r²SCAN are bound too weakly by 0.4 eV for each Pr, 0.25 for Nd and 0.1 for Sm, and too strongly by up to 0.1 for Tb to Er and 0.2 for Tm.", "The steps are smaller in alloys. The energy above competing phases mostly cancels these steps. A frozen 4f shell overstates the lanthanides' contraction. In our r²SCAN tests against measured cells, insulators' volumes were typically 2% too large with Pr or Nd and 1 to 2% too small with Dy to Tm, against 0.5% too large with Y, La or Lu.", "Our PAW files hold the 4f electrons of Tm in the core, as those of a trivalent ion, so its 4f moments and levels are left out unless a method treats that shell by name."]}, "notes": ["Tm is calculated as trivalent, with its 4f electrons held in the core, so their moment and levels are left out. Its PAW file is pslibrary's, regenerated by Quantum ESPRESSO 7.5's atomic code with an added f projector that was set by agreement with VASP.", "Holding 4f in the core leaves false steps in formation energy. Beyond La's own error against measurement, our sesquioxides in plain r²SCAN are bound too weakly by 0.4 eV for each Pr, 0.25 for Nd and 0.1 for Sm, and too strongly by up to 0.1 for Tb to Er and 0.2 for Tm. Gd's and Lu's, with 4f in the valence, are 0.15 and 0.2 too weak on that scale. The steps are smaller in alloys. The energy above competing phases mostly cancels these steps. A frozen 4f shell overstates the lanthanides' contraction. In our r²SCAN tests against measured cells, insulators' volumes were typically 2% too large with Pr or Nd and 1 to 2% too small with Dy to Tm, against 0.5% too large with Y, La or Lu."], "structure": {"cell": {"a": 3.644}, "sites": [["Tm", "1a", 0, 0, 0], ["Cd", "1b", 0.5, 0.5, 0.5]], "relaxed_in": "r²SCAN+D3", "starting_structure": "a measured one from the Crystallography Open Database", "before_relaxation": {"space_group": "Pm-3m", "cell": {"a": 3.645}, "sites": [["Tm", "1a", 0, 0, 0], ["Cd", "1b", 0.5, 0.5, 0.5]]}}, "values": {"volume_Å3_per_atom": 24.2, "density_g_per_cm3": 9.65, "formation_energy_eV_per_atom": -0.374, "band_gap_eV": 0.0, "magnetic_order_without_4f_moments": "none"}, "measured": ["Measured at an unlisted temperature: a = 3.645 Å (Dopovidi Akademii Nauk Ukrains'koi RSR, page 1025, 1966; COD 1524774). The relaxed volume is 0.1% smaller."], "notes_on_the_results": {"notes": ["Relaxed TmCd: space group Pm-3m, 2 atoms in the primitive cell, 24.20 Å³ per atom, 9.65 g/cm³", "Neighbours: Tm has 8 Cd at 3.16 Å and 6 Tm at 3.64 Å. Cd has 8 Tm at 3.16 Å and 6 Cd at 3.64 Å.", "Formation energy: −0.374 eV per atom, from hcp Tm (space group P6_3/mmc, with weak ferromagnetic 5d moments in r²SCAN+D3) and hcp Cd (space group P6_3/mmc).", "Magnetism: no moments. No lower state came from starting with parallel or opposed spins. Tm's 4f moment is left out, since its 4f electrons are held in the core.", "Band gap (r²SCAN+D3): none, so it is a metal. The density of states at the Fermi level, averaged over about 0.1 eV, is 0.68 per eV per atom."]}, "run_times": {"this_calculation": ["The learned potential PET-OMat, first guess at the structure, which DFT may not use (2 atoms): 10 s on 4 vCPUs (Intel Xeon).", "Our DFT code, r²SCAN+D3 single point, 8 runs: from 3 s (2 atoms, 256 k-points, spin-polarised) to 8 s (4 atoms, 512 k-points, spin-polarised, light settings) on 4 vCPUs, summing to 43 s.", "Our DFT code, r²SCAN+D3 relaxation, 2 runs (2 atoms): 5 s (2,048 k-points, 5 steps) and 11 s (4,394 k-points, 7 steps) on 4 vCPUs.", "Our DFT code, r²SCAN+D3 single point with band energies (2 atoms, 11×11×11 k-mesh, bands at 176 k-points): 6 s on 4 vCPUs (Intel Xeon).", "s-dftd3, D3 dispersion energies at several volumes (2 atoms): 1 s on 4 vCPUs (Intel Xeon).", "Together these used 5.1 vCPU-minutes."]}}